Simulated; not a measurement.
{"fragment": "AlCpI2", "formula": "AlC5H5I2", "abbreviations": {"Cp": "cyclopentadienyl, C5H5"}, "face": "Al₃Ti(110)", "about": "Part of a network of reactions for the thermal atomic layer deposition of Al3Ti on itself. The slab was cut from the crystal at rev-vdW-DF2's lattice (a = 3.833, c = 8.610 Å), and is 8.1 Å thick, with its lowest 57% of atoms held and Al outermost. In rev-vdW-DF2 it had the lowest surface energy of 23 endings of 9 low-index faces that aren't polar, each in its smallest cell, at chemical potentials midway between those of the film's equilibria with its two neighbouring solids. In rev-vdW-DF2's tests of this slab with Cl, CO and an adatom, a finer k-mesh than the energies' moved an energy of adsorption by up to 0.03 eV (1.9%), a wider cell (where the site was the same) by 0.007 eV (0.5%), and more held layers by 0.07 eV (4.5%), where the percentages are of those energies' mean size.", "method": "Plane-wave PAW DFT. rev-vdW-DF2 made the structures and vibrations, from starts that learned potentials proposed, and r²SCAN+rVV10, optB88-vdW and RPBE are single points on those structures. optB88-vdW is close kin to rev-vdW-DF2, so their agreement shows little, and RPBE has no dispersion, so it binds large fragments too weakly. A star marks what is adsorbed. Each fragment is alone in its cell on a clean face, where a film that grows is crowded and rough. Energies are electronic, with no zero-point energy unless they say so. The slab is Al66Ti18, with its lowest 48 atoms held, in a cell of 1.40 nm² by 27.5 Å, with a dipole correction. Its k-mesh is 2×2 shifted for structures and 3×3 shifted for energies, which are extrapolated from a Gaussian smearing of 0.2 eV. Each energy had a search for lower electronic states. rev-vdW-DF2's also tested for a magnet, and the other methods have spin only where it found one. Free molecules and solids were relaxed in rev-vdW-DF2 too, in cells and meshes of their own, and each method has one cutoff for them and the slab. Atoms count as bonded within 1.22 times the sum of their covalent radii plus 0.1 Å, and hollows of different stacking aren't told apart. Wavenumbers are with the slab held still, so by the reduced mass the stretch of a bond to one of its atoms is too low, by up to about half where that atom is much the lighter.", "search": "The learned potential PET-MAD relaxed 112 starts, which were made by docking it at random sites. It then tried 96 changes to the lowest. Another learned potential relaxed 144 more starts. DFT relaxed 3 of the proposed structures.", "known_errors": ["Against 9 binding energies of H, O and small molecules on Ru, Rh and Ir, derived from measurements, the mean absolute error was 0.33 eV (29% of the mean size) in rev-vdW-DF2, 0.49 (43%) in r²SCAN+rVV10, 0.33 (29%) in optB88-vdW and 0.29 (25%) in RPBE. In rev-vdW-DF2, all of them were too strong. RPBE's error is mostly that of NH₃ and two alkanes, which it binds too weakly or not at all. In rev-vdW-DF2, 7 differences between them of over 0.2 eV (0.61 on average) were 25% off, and 100% had the right sign. So rev-vdW-DF2 missed our pass mark (0.2 eV and 25%, with differences under 50% off and 85% right in sign). Trends between faces are barely tested. No measured case had a halogen, a precursor or a large ligand, or was on Mo or a compound.", "In all 26 whole reactions that were checked against tabulated enthalpies (of metal halides, carbonyls and RuO₄), all four methods put the way from the gaseous precursor to the film too far uphill, by a mean 1.6 to 1.9 eV a molecule (47% to 57% of the mean size). Their spread doesn't show this error, and how it's shared among the steps is unknown.", "A random 75 early fragments were searched again, about three times as hard and from another seed. In rev-vdW-DF2 that found a state over 0.1 eV lower (3% of a mean formation energy) in 6 of them, by at most 0.8 eV. The larger ones among them had had about 50 to 65 starts on PET-MAD, where later ones have 112."], "first_starts_that_became_something_else_on_PET-MAD": {"AlCpI* + I*": 62, "Al(Cp)* + 2 I*": 11}, "adsorption_energy_eV": {"reaction": "AlCpI2(g) → AlCpI2*", "rev-vdW-DF2": -2.42, "r²SCAN+rVV10": -2.36, "optB88-vdW": -2.41, "RPBE": -1.0, "range": "1.42 eV, 69% of their mean size (0.06 eV without RPBE)", "signs": "agree"}, "formation_energy_eV": {"reaction": "Al(solid) + 5 CH4(g) + 2 HI(g) → AlCpI2* + 8.5 H2(g)", "rev-vdW-DF2": 1.46, "r²SCAN+rVV10": 2.09, "optB88-vdW": 1.27, "RPBE": 3.62, "range": "2.35 eV, 111% of their mean size (0.82 eV without RPBE)", "signs": "agree"}, "desorption": {"about": "Whole, by detailed balance with an ideal gas, assuming that every collision sticks with no barrier, on 15 sites a nm². It may react sooner. The adsorbate's atoms vibrate harmonically on a rigid slab, with imaginary modes and those under 50 cm⁻¹ raised to that, which understates the entropy of what is loosely bound.", "°C": [200, 300, 400], "rev-vdW-DF2_zero_point_change_on_adsorbing_eV": -0.02, "free_energy_of_adsorption_at_10_Pa_eV": {"rev-vdW-DF2": [-1.04, -0.76, -0.48], "r²SCAN+rVV10": [-0.97, -0.69, -0.42], "optB88-vdW": [-1.02, -0.74, -0.47], "RPBE": [0.38, 0.66, 0.94]}, "log10_rate_constant_per_s": {"rev-vdW-DF2": [-7.4, -3.1, -0.1], "r²SCAN+rVV10": [-6.7, -2.5, 0.5], "optB88-vdW": [-7.3, -2.9, 0.1], "RPBE": [7.7, 9.4, 10.6], "range": [15.1, 12.5, 10.7], "range_without_RPBE": [0.7, 0.6, 0.6]}}, "in_rev-vdW-DF2": {"bonded": "Al to 4 Al and 1 Ti; I to 1 Al (×2)", "bonds_to_the_slab_Å": {"Al1–Ti(s)": [2.64], "Al1–Al(s)": [2.86, 2.86, 3.04, 3.04], "I12–Al(s)": [2.79], "I13–Al(s)": [2.79]}, "own_bonds_Å": {"Al1–C2": 2.14, "C2–C4": 1.44, "C4–C6": 1.4, "C6–C8": 1.44, "C2–C10": 1.44, "C8–C10": 1.4, "Al1–I12": 2.97, "Al1–I13": 2.96}, "bader_charge_e": -1.26, "bader_charges_e": {"Al1": 0.82, "C2": -0.45, "C4": -0.11, "C6": -0.17, "C8": -0.18, "C10": -0.11, "I12": -0.68, "I13": -0.68}, "work_function_eV": {"clean": 4.3, "with_it": 4.3}, "d_band_centre_of_the_bonded_atoms_when_clean_eV": 1.23, "largest_move_of_a_slab_atom_Å": 0.08, "wavenumbers_cm-1": "12 31 35 52 69 84 92 110 114 135 139 187 199 204 359 576 598 752 755 773 818 824 864 877 976 997 1042 1051 1100 1233 1319 1360 1397 1442 3095 3107 3116 3127 3131", "poses_and_their_eV_above_it_on_the_structures_mesh": [["Al to 4 Al and 1 Ti; I to 1 Al (×2)", 0.0], ["I to 1 Al (×2)", 1.62]], "structure_Å": "Al1 0.00 0.00 1.44; C2 -0.02 1.21 3.21; H3 -0.02 0.39 3.93; C4 1.13 2.03 2.93; H5 2.16 1.74 3.10; C6 0.68 3.26 2.42; H7 1.31 4.11 2.17; C8 -0.75 3.24 2.41; H9 -1.39 4.09 2.15; C10 -1.19 2.01 2.91; H11 -2.22 1.70 3.07; I12 -2.02 -1.76 2.73; I13 2.02 -1.73 2.74; Ti(s) 0.00 0.15 -1.20; Al(s) 1.39 2.31 0.05; Al(s) -1.40 -2.07 0.04; Al(s) -1.39 2.31 0.04; Al(s) 1.40 -2.07 0.04"}, "doubts": ["Some of these results are doubtful; see the notes after them."], "notes_on_the_results": {"doubts": ["In DFT 1 of its 3 starts didn't stay whole, and the lowest of those became AlCpI* + I*, so this minimum may be a high and short-lived one, whose energy is no guide to how strongly the face binds it."]}, "run_times": ["a search for a fragment's poses with the learned potential PET-MAD (97 atoms): 1,037 s on 16 vCPUs (AMD EPYC).", "relaxations with a learned potential, and not DFT (97 atoms): 29 s on one shared H100.", "rev-vdW-DF2 relaxation of a slab, 4 runs (84 to 97 atoms): 22 to 451 s each on 16 vCPUs (AMD EPYC, Intel Xeon).", "rev-vdW-DF2 single point on a slab, with a search for lower electronic states, 3 runs (84 to 97 atoms): 15 to 239 s each on 16 vCPUs (AMD EPYC).", "r²SCAN+rVV10 single point on a slab, with a search for lower electronic states, 2 runs (84 to 97 atoms): 85 to 112 s each on 16 vCPUs (AMD EPYC).", "optB88-vdW single point on a slab, with a search for lower electronic states, 2 runs (84 to 97 atoms): 29 to 54 s each on 16 vCPUs (AMD EPYC).", "RPBE single point on a slab, with a search for lower electronic states, 2 runs (84 to 97 atoms): 21 to 36 s each on 16 vCPUs (AMD EPYC).", "rev-vdW-DF2 force constants of an adsorbate by finite differences in the DFT code, 3 runs (97 atoms): 1,022 to 2,051 s each on 16 vCPUs (Intel Xeon)."]}